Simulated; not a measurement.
{"formula": "Ba2(C2HO4)2(C2O4)·2H2O", "space_group": "P2_1/c", "property": "Bader charges", "method": {"name": "r²SCAN+rVV10, with Bader's analysis of the density", "program": "our DFT code", "known_error": "In our tests on over 100 crystals, our DFT code's and VASP's mean charges of an element differed by 0.01 e in the median, and by about 0.3 e at most, in perchlorates, where our DFT code's match a calculation with all the electrons."}, "notes": ["Sites are numbered by element in the order of the structure's list, and are given only where an element's atoms differ by 0.05 e or more.", "A Bader charge is not an oxidation state: in a salt it's usually smaller, and in an alloy it also counts how the atoms share the space.", "Our own script averages the atoms' charges, and gives any maximum of the density on a bond between two like atoms of a non-metal or metalloid to those atoms.", "The remaining notes are on the crystal's structure and ground state.", "The gap in r²SCAN+rVV10 is typically 20 to 30% too narrow, by our tests."], "structure": {"cell": {"a": 5.659, "b": 18.056, "c": 8.054, "beta": 126.64}, "sites": [["Ba", "4e", 0.1573, 0.0855, 0.3844], ["H", "4e", 0.1304, 0.6025, 0.8373], ["H", "4e", 0.2289, 0.5663, 0.7068], ["H", "4e", 0.3104, 0.7466, 0.8363], ["C", "4e", 0.1075, 0.2336, 0.667], ["C", "4e", 0.3687, 0.2299, 0.1829], ["C", "4e", 0.4833, 0.5158, 0.5828], ["O", "4e", 0.0705, 0.166, 0.6324], ["O", "4e", 0.0425, 0.7232, 0.3066], ["O", "4e", 0.2592, 0.5548, 0.5162], ["O", "4e", 0.2478, 0.5626, 0.8373], ["O", "4e", 0.3208, 0.0001, 0.7312], ["O", "4e", 0.433, 0.165, 0.2292], ["O", "4e", 0.5066, 0.2233, 0.6438]], "relaxed_in": "r²SCAN+rVV10", "starting_structure": "a calculated one from the Materials Project"}, "values": {"mean_charges_e": {"Ba": 1.71, "H": 0.65, "C": 1.74, "O": -1.27}, "charges_of_unlike_sites_e": {"C1": 1.78, "C2": 1.7, "C3": 1.74, "O1": -1.27, "O2": -1.27, "O3": -1.28, "O4": -1.3, "O5": -1.29, "O6": -1.23, "O7": -1.24}, "mean_basin_volumes_Å3": {"Ba": 24.1, "H": 1.6, "C": 5.3, "O": 16.8}}, "ground_state": {"method": "r²SCAN+rVV10", "program": "our DFT code", "energy_above_hull_meV_per_atom": 54, "magnetic_order": "none"}, "run_times": {"this_property": ["Our DFT code, r²SCAN+rVV10 single point with Bader charges (56 atoms, 72 k-points): 45 s on 16 vCPUs (AMD EPYC)."]}}